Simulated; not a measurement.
{"formula": "CsTeS2", "space_group": "P2/c", "property": "Bader charges", "method": {"name": "r²SCAN+rVV10, with Bader's analysis of the density", "program": "our DFT code", "known_error": "In our tests on over 100 crystals, our DFT code's and VASP's mean charges of an element differed by 0.01 e in the median, and by about 0.3 e at most, in perchlorates, where our DFT code's match a calculation with all the electrons."}, "notes": ["A Bader charge is not an oxidation state: in a salt it's usually smaller, and in an alloy it also counts how the atoms share the space.", "Our own script averages the atoms' charges, and gives any maximum of the density on a bond between two like atoms of a non-metal or metalloid to those atoms.", "The values leave out spin–orbit coupling.", "The remaining notes are on the crystal's structure and ground state.", "Without spin–orbit coupling, a narrow gap in r²SCAN+rVV10 of a compound of Sb, Te, Hg or Tl can be too wide as well as too narrow."], "caution": "The crystal's structure or ground state is in some doubt; see the notes after the results.", "structure": {"cell": {"a": 6.943, "b": 6.985, "c": 12.728, "beta": 108.39}, "sites": [["Cs", "4g", 0.1615, 0.2397, 0.1102], ["Te", "4g", 0.5242, 0.251, 0.9232], ["S", "4g", 0.2135, 0.2668, 0.6553], ["S", "4g", 0.335, 0.3516, 0.3942]], "relaxed_in": "r²SCAN+rVV10", "starting_structure": "a calculated one from the Alexandria database"}, "values": {"mean_charges_e": {"Cs": 0.82, "Te": 0.8, "S": -0.81}, "mean_basin_volumes_Å3": {"Cs": 38.9, "Te": 32.6, "S": 35.6}}, "ground_state": {"method": "r²SCAN+rVV10", "program": "our DFT code", "energy_above_hull_meV_per_atom": 66, "magnetic_order": "none"}, "notes_on_the_results": {"notes": ["The basins leave out 2% of the cell, where the density is under 0.001 electrons per bohr³.", "The remaining notes are on the crystal's structure and ground state.", "The crystal's relaxation moved far from the starting structure."]}, "run_times": {"this_property": ["Our DFT code, r²SCAN+rVV10 single point with Bader charges (16 atoms, 72 k-points): 21 s on 16 vCPUs (AMD EPYC)."]}}